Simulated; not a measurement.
{"formula": "Zr(NH2)2F2", "space_group": "C2/m", "property": "band gap", "method": {"name": "HSE06, without phonons or spin–orbit coupling, but for the values that name the coupling", "program": "dft"}, "notes": ["Coordinates of k are in the reciprocal axes of the conventional cell."], "structure": {"cell": {"a": 10.887, "b": 3.421, "c": 5.092, "beta": 110.23}, "sites": [["Zr", "2a", 0, 0, 0], ["N", "4i", 0.3843, 0, 0.747], ["H", "4i", 0.2898, 0, 0.7434], ["H", "4i", 0.3808, 0, 0.5444], ["F", "4i", 0.1159, 0, 0.7747]], "relaxed_in": "r²SCAN+rVV10", "starting_structure": "a calculated one from the Open Quantum Materials Database"}, "values": {"band_gap_eV": 4.22, "gap_type": "indirect", "valence_top_at": "Γ", "conduction_bottom_at": "zone-boundary point k = (1, 0, 0)", "least_direct_gap_eV": 4.35, "least_direct_gap_at": "Γ", "band_gap_with_spin_orbit_eV": 4.23}, "ground_state": {"method": "r²SCAN+rVV10", "program": "dft", "energy_above_hull_meV_per_atom": 54, "band_gap_eV": 3.25, "magnetic_order": "none"}, "notes_on_the_results": {"notes": ["The gap with spin–orbit coupling is HSE06's, plus the 0.01 eV that the coupling adds to the gap in r²SCAN on this structure."], "on_the_method": {"known_error": "In our tests on ten ionic halides to which it gave 4 to 6 eV, HSE06 was 1.1 to 2.6 eV narrower than the measured band gap."}}, "run_times": {"this_property": ["HSE06 single point with band energies (9 atoms, 72 k-points, bands at 3 k-points): 8 s on 16 vCPUs (AMD EPYC).", "r²SCAN single point, 2 runs (9 atoms): 7 s (120 k-points) and 12 s (432 k-points) on 4 vCPUs (Intel Xeon).", "r²SCAN single point with band energies, 2 runs (9 atoms, 120 k-points): 6 s (bands at 28 k-points) and 10 s (bands at 164 k-points) on 4 vCPUs (Intel Xeon).", "r²SCAN+SOC single point with band energies (9 atoms, 120 k-points, with a search for the band edges over many further k-points): 22 s on 16 vCPUs (Intel Xeon).", "Together these used 10 vCPU-minutes.", "Of these, the runs added for a study of the band edges with spin–orbit coupling (methods run: r²SCAN, r²SCAN+SOC) used 8.2 vCPU-minutes.", "A calculation may also rest on runs that weren't added for it."]}}